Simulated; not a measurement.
{"formula": "Cs3RbCd2Sn2", "space_group": "Pm", "property": "electric field gradients and quadrupole couplings", "method": {"name": "r²SCAN", "program": "dft", "known_error": "In our tests on 74 crystals, 83 quadrupole couplings of various elements lay typically 10% from the measured ones, and within 25% four times in five, though small ones can be far off."}, "notes": ["The gradients are for atoms at rest. Vzz is the tensor's principal value of largest size. A coupling is the size of eQVzz/h, for the isotope's tabulated quadrupole moment Q (Stone, IAEA, INDC(NDS)-0833, 2021). A site's number counts its element's sites in the structure's order.", "Spin–orbit coupling is left out, which can move the gradients at and beside Sn. In our tests it moved some heavy elements' by next to nothing, and Bi's in Bi₂Se₃ by over half."], "caution": "The crystal's structure or ground state is in some doubt; see the notes after the results.", "structure": {"cell": {"a": 7.262, "b": 6.952, "c": 7.577, "beta": 107.23}, "sites": [["Cs", "1a", 0, 0, 0], ["Cs", "1a", 0.345, 0, 0.6722], ["Cs", "1b", 0.0641, 0.5, 0.3619], ["Rb", "1b", 0.7245, 0.5, 0.6925], ["Cd", "2c", 0.5315, 0.249, 0.1864], ["Sn", "1a", 0.7741, 0, 0.4346], ["Sn", "1b", 0.3028, 0.5, 0.9288]], "relaxed_in": "r²SCAN", "starting_structure": "a calculated one from the Open Quantum Materials Database"}, "values": {"sites": {"Cs1": {"Vzz_1e21_V_per_m2": -4.92, "asymmetry": 0.01, "isotope": "133Cs", "quadrupole_coupling_size_MHz": 0.408, "highest_NQR_line_MHz": 0.087}, "Cs2": {"Vzz_1e21_V_per_m2": -3.42, "asymmetry": 0.65, "isotope": "133Cs", "quadrupole_coupling_size_MHz": 0.284, "highest_NQR_line_MHz": 0.058}, "Cs3": {"Vzz_1e21_V_per_m2": -4.3, "asymmetry": 0.05, "isotope": "133Cs", "quadrupole_coupling_size_MHz": 0.357, "highest_NQR_line_MHz": 0.076}, "Rb": {"Vzz_1e21_V_per_m2": -1.8, "asymmetry": 0.51, "Vzz_axis": "towards a neighbouring Sn", "isotope": "87Rb", "quadrupole_coupling_size_MHz": 5.82, "highest_NQR_line_MHz": 3.03}, "Cd": {"Vzz_1e21_V_per_m2": -24.9, "asymmetry": 0.28}, "Sn1": {"Vzz_1e21_V_per_m2": -5.56, "asymmetry": 0.49}, "Sn2": {"Vzz_1e21_V_per_m2": 4.02, "asymmetry": 0.76}}}, "ground_state": {"method": "r²SCAN", "program": "dft", "energy_above_hull_meV_per_atom": 2, "magnetic_order": "none"}, "notes_on_the_results": {"notes": ["The remaining notes are on the crystal's structure and ground state.", "In r²SCAN, a gap as narrow as this crystal's is often half the real one, or less."]}, "run_times": {"this_property": ["r²SCAN single point with electric field gradients (8 atoms, 120 k-points): 61 s on 4 vCPUs (Intel Xeon)."]}}